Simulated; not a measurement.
{"formula": "Ba2SmReO6", "space_group": "Fm-3m", "property": "magnetic ordering temperature, exchange couplings and magnons", "method": {"name": "r²SCAN linear response, with a classical Monte Carlo", "program": "Our DFT code and UppASD 6.0.2"}, "notes": ["These values belong to the calculated collinear order, which may well not be the real one, and another order would have others.", "The spins are turned slightly, with all the electrons free to relax, and the energy is mapped on E = −Σ J e·e over pairs of unit vectors, so a positive J favours parallel spins.", "The model leaves out anisotropy, which can hold a collinear order against a small gain.", "The Curie–Weiss temperature is much rougher than an ordering temperature, and can have the wrong sign where couplings compete.", "A coupling's neighbours are the number of such pairs that an atom of its first site has, on average.", "The values leave out spin–orbit coupling.", "The remaining notes are on the crystal's structure and ground state.", "Sm is calculated as trivalent, with its 4f electrons held in the core, so their moment and levels are left out. Its PAW file is pslibrary's, regenerated with an added f projector that was set by agreement with VASP.", "Without a U, r²SCAN can turn an insulating oxide or halide with moments into a metal.", "The ground state's values with spin–orbit coupling are our DFT code's without it, plus the changes that VASP finds in r²SCAN, since our DFT code can't add it with our PAW files that hold 4f electrons in the core.", "The magnetic orders were compared without spin–orbit coupling, which is strong on Re, and can change which is lowest.", "r²SCAN can give a metal moments that are too large, or that the real one lacks, and can choose the wrong order."], "caution": "Some of these results are doubtful; see the notes after them.", "structure": {"cell": {"a": 8.483}, "sites": [["Ba", "8c", 0.25, 0.25, 0.25], ["Sm", "4a", 0, 0, 0], ["Re", "4b", 0.5, 0.5, 0.5], ["O", "24e", 0.269, 0, 0]], "relaxed_in": "r²SCAN", "starting_structure": "a calculated one from the Materials Project"}, "values": {"neel_temperature_without_4f_moments_K": null, "mean_field_temperature_without_4f_moments_K": null, "curie_weiss_temperature_without_4f_moments_K": 27, "model_keeps_the_order": false, "magnon_bandwidth_meV": null, "mean_spins_with_what_they_induce_μB": {"Re": 1.86}, "chief_couplings": [{"pair": "Re–Re", "distance_Å": 6.0, "neighbours": 6, "spins": "parallel", "J_meV": 5.22}, {"pair": "Re–Re", "distance_Å": 6.0, "neighbours": 6, "spins": "opposed", "J_meV": 1.28}, {"pair": "Re–Re", "distance_Å": 8.48, "neighbours": 6, "spins": "opposed", "J_meV": -3.59}, {"pair": "Re–Re", "distance_Å": 10.39, "neighbours": 6, "spins": "parallel", "J_meV": -0.1}, {"pair": "Re–Re", "distance_Å": 10.39, "neighbours": 12, "spins": "opposed", "J_meV": 0.09}, {"pair": "Re–Re", "distance_Å": 10.39, "neighbours": 6, "spins": "parallel", "J_meV": 0.02}, {"pair": "Re–Re", "distance_Å": 12.0, "neighbours": 6, "spins": "parallel", "J_meV": -1.86}, {"pair": "Re–Re", "distance_Å": 12.0, "neighbours": 6, "spins": "parallel", "J_meV": -0.3}, {"pair": "Re–Re", "distance_Å": 13.41, "neighbours": 12, "spins": "opposed", "J_meV": -0.36}, {"pair": "Re–Re", "distance_Å": 13.41, "neighbours": 12, "spins": "parallel", "J_meV": 0.31}, {"pair": "Re–Re", "distance_Å": 18.0, "neighbours": 6, "spins": "parallel", "J_meV": 0.49}, {"pair": "Re–Re", "distance_Å": 18.0, "neighbours": 30, "spins": "60% opposed", "J_meV": 0.01}]}, "ground_state": {"method": "r²SCAN", "program": "our DFT code", "energy_above_hull_meV_per_atom": 0, "magnetic_order_without_4f_moments": "antiferromagnetic"}, "notes_on_the_results": {"notes": ["With all its spins parallel, the crystal lies 18 meV per spin above this order in r²SCAN, which is far more than in the model. So its spins don't follow the model, and none of these values can be relied on.", "An oxide or a halide without a gap is often a false metal, whose couplings can be far from the real crystal's.", "In this calculation it is a metal. The 4f spins of Sm are left out, since those electrons are held in the core. So these results are for the other spins alone. In the real crystal the 4f spins couple to those, which can change the order, its temperature and its magnons, most where the other spins' own couplings are weak.", "All of one atom's couplings add up to: Re +38.8 meV. In such a sum each counts as positive where it favours this order. The model fades them out between 12 and 24 Å, and each sum is of the faded ones, though the chief couplings are given whole. Pairs that the crystal's symmetry relates have different couplings in this order, which no Heisenberg model on a rigid lattice would give. The couplings are therefore averaged for all but the magnons, and then add up to: Re +7.24 meV. In the model, parallel spins lie 0.07 meV per spin above this order, with the structure held.", "Cooled in UppASD, the model ends in a spiral or canted state, 7.1 meV per spin below this order. That gain is 66.2% of the cooled state's energy. In that state the Re–Re pairs at 6.00 Å that are opposed in this order have a mean cosine of −0.22, and the Re–Re pairs at 8.48 Å that are opposed in this order have a mean cosine of −0.22.", "In a classical Monte Carlo (UppASD) the cooled state orders at 39 K, against 81 K in mean field. Since that state isn't the collinear order that was calculated, neither of its temperatures is given as a value. Couplings from small turns may not hold so far from the calculated order, so they suggest only that turning some spins would lower it.", "The response is on a k-mesh of 392 points, with a smearing of 0.1 eV.", "A metal's distant couplings converge slowly. In our test on 142 metals of up to 16 atoms, by the force theorem, a k-mesh 1.5 times as fine, with the couplings faded out by 36 Å, changed the mean-field temperature by a median 1%. It changed those stiffnesses and magnon speeds that we would give as values by a median 3%, and one in ten by over 14%, and it reversed the order's stability against small turns in 9 of the metals.", "The remaining notes are on the crystal's structure and ground state.", "The Re ions lie on a symmetry axis and, by a rough count from the net moment, may have their d level partly filled. Uniform strains that split it led to no clearly lower state, but no run started from a Jahn–Teller distortion that alternates from ion to ion. So r²SCAN could have missed a gap that needs such a distortion, or an order of the orbitals or charges."]}, "run_times": {"this_property": ["Our DFT code, r²SCAN single point (20 atoms, 49 k-points, spin-polarised, light settings): 13 s on 4 vCPUs (AMD EPYC).", "Our DFT code, r²SCAN single point with exchange couplings (20 atoms, 392 k-points, spin-polarised): 6.0 min on 16 vCPUs (Intel Xeon).", "UppASD, classical Heisenberg Monte Carlo temperature scan with the model's ground state and spin waves (2 spins and 374 couplings per cell, supercells of some thousands of spins): 8.2 min on 2 vCPUs (AMD EPYC).", "Together these used 1.9 vCPU-hours."]}}